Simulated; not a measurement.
{"property": "binding energies and charge levels of a defect pair", "host": "zinc-blende GaP", "formula": "GaP", "space_group": "F-43m", "defect": "Si on a site of Ga next to Zn on a site of Ga", "symbol": "Si_Ga–Zn_Ga", "method": "The defects' values and the gaps are calculated by DFT, and not measured. The main ones are the hybrid HSE06's, with r²SCAN's beside them where those were obtained. The program is the DFT code, a plane-wave PAW code, at 420 eV, with one mean-value k-point in each supercell. In every functional the cell is held at r²SCAN's lattice, and the host's sites and the distances between them are r²SCAN's. At each charge r²SCAN relaxed many starts in the small cell (sites, bonds made or broken, spins and random moves), and the best of those in the main cell. HSE06 then relaxed the best few at the charges that might be stable, with further starts where a carrier might settle on one atom. In the main cell the lowest states' energies add r²SCAN's change from that k-point to a 2×2×2 mesh. Charged cells have Kumagai and Oba's correction (Phys. Rev. B 89, 195205), by our own code, with the static permittivity. Band edges are the perfect crystal's in the same functional, a hybrid's from a coarse mesh plus r²SCAN's change to a fine one, and they aren't shifted to the measured gap. As a check of the size, r²SCAN's lowest structures were relaxed again in the large cell. There is no spin–orbit coupling, dispersion term or vibrational energy. Each run's spin is collinear and fixed. Open shells with no net spin were tried only on dangling bonds in a covalent crystal, or where some moments had turned over by themselves. Holes on separate anions were mostly tried only with parallel spins, so their net spin is undecided.", "known_error": "Against 60 measured levels of pairs, most of them in Si and none a deep one in an oxide, this method's HSE06 missed by 0.09 eV on average and by at most 0.42, so close levels or spins may be in the wrong order, and 14 of the 60 came out metastable or at or beyond a band's edge. Against 18 measured binding energies HSE06 missed by 0.21 eV on average and by at most 0.74, nearly always binding too strongly. Other functionals' values weren't checked against measurements. Levels in wide-gap oxides and nitrides are probably less sure, since they move with the share of exact exchange. The large cell moved about 95% of r²SCAN's levels and bindings by 0.09 eV or less, though it tends to move a layered host's further. Searching 61 defects again, with three times the random moves, found a lower state in HSE06 for 5 of them, by 0.2 to 0.5 eV, and at 7 of 183 stable charges.", "definitions": "The two parts are nearest neighbours of their kinds of site, and an interstitial lies beside its partner or on an atom beside it. A binding energy is the separate parts' energy less the pair's, so it's positive where they attract. At a fixed charge the parts share it in the cheapest way that their counted states allow, which may leave a hole (h⁺) or an electron (e⁻) to the crystal. At a given Fermi level each has its own stable charge, and electrons come and go at that level. A neutral defect is the lowest of its neutral state and its charged ones with their carriers given to the crystal, at the band's edge or self-trapped. Each charge has the lowest sites, shape and spin that were found for it, so a level may join states on unlike sites. Levels are thermodynamic. Stable charges, structures and unlabelled values are HSE06's. A level at or just beyond an edge is of a localised state, and may lie inside the real gap, above all where HSE06's is too narrow. Another functional's values are for the same charges, from its own valence band, and may lie outside its own gap. They're left out where no such state was obtained in it, or its lowest isn't counted. A state isn't counted if a carrier has over 30% of its weight spread on the far half of the atoms, so shallow, hydrogen-like levels are missing, and such a donor or acceptor shows as charged across the gap. Nor is one in which the host breaks down at an extreme charge, by joining its anions with more holes than the parts bring or by further atoms leaving their sites, though most that have a milder charge's shape do count, as do most pairs with v_O at +2. Such states weren't searched in full. A state's energy is its cell's less the perfect cell's, with its electrons exchanged at the valence band's top and no reservoir for its atoms. Its nearest atoms are in Å from its middle. An atom's moment is the spin in its share of the cell, which can be a neighbour's dangling bond's. A small v is a vacancy.", "notes_with_values_in_HSE06_unless_they_name_another_method": [], "band_gap_eV": {"HSE06": 2.24, "r2SCAN": 1.84}, "binding_energies": {"at_fixed_charge": [{"reaction": "Si_Ga(+1) + Zn_Ga(-1) → Si_Ga–Zn_Ga(0)", "binding_eV": {"HSE06": 0.37, "r2SCAN": 0.36, "r2SCAN_in_the_large_cell": 0.35}}], "by_fermi_level_in_HSE06": [{"fermi_level": "the valence band's top", "reaction": "Si_Ga(+1) + Zn_Ga(-1) → Si_Ga–Zn_Ga(0)", "binding_eV": {"HSE06": 0.37}}, {"fermi_level": "mid-gap", "reaction": "Si_Ga(+1) + Zn_Ga(-1) → Si_Ga–Zn_Ga(0)", "binding_eV": {"HSE06": 0.37}}, {"fermi_level": "the conduction band's bottom", "reaction": "Si_Ga(+1) + Zn_Ga(-1) → Si_Ga–Zn_Ga(0)", "binding_eV": {"HSE06": 0.37}}], "between_neutral_defects_in_HSE06": {"binding_eV": {"HSE06": 2.61}, "with_their_carriers_in_the_crystal": ["Si_Ga(+1)", "Zn_Ga(-1)"]}, "further_apart_in_r2SCAN": {"charge": 0, "about": "Some pairings beyond nearest neighbours, on the nearest pair's kinds of site, each relaxed once at its spin, with no search. A negative energy means that it's bound more strongly.", "pairings": [{"sites_apart_Å": 5.45, "energy_above_the_nearest_pair_eV": {"r2SCAN": 0.12}}]}}, "stable_charges_in_HSE06": [0], "charge_transition_levels": [], "parts_alone": {"Si_Ga": {"stable_charges_in_HSE06": [1], "charge_transition_levels": []}, "Zn_Ga": {"stable_charges_in_HSE06": [-1], "charge_transition_levels": []}}, "states": [{"method": "HSE06, with r²SCAN's change to the finer mesh in its energy", "charge": 0, "stable_for_fermi_levels_eV": [0.0, 2.24], "net_spin_μB": 0, "structure": "One Zn lies on a 4-fold site of Ga, with 4 P at 2.35 to 2.40 Å. One Si lies on a 4-fold site of Ga, with 4 P at 2.25 to 2.29 Å. Those two atoms are 3.84 Å apart.", "energy_eV": {"HSE06": 3612.55}, "of_which_Kumagai_Oba_correction_eV": 0, "nearest_atoms": ["Zn -1.36 1.36 0.02", "Si 1.36 -1.36 -0.02", "P 0.05 -0.05 -1.31", "P 2.69 -2.69 -1.31", "P 2.67 -0.05 1.31", "P 0.05 -2.67 1.31", "P -2.73 0.00 1.36", "P 0.00 2.73 1.36", "P -2.71 2.71 -1.36"]}], "search": {"charges_tried": [-2, -1, 0, 1, 2], "r2SCAN_relaxations_in_the_small_cell": 266, "r2SCAN_relaxations_in_the_main_cell": 10, "HSE06_relaxations": 1}, "host_crystal": {"lattice": "relaxed in r²SCAN", "primitive_cell_Å": ["2.7255 -2.7255 0.0000", "-2.7255 0.0000 -2.7255", "2.7255 2.7255 0.0000"], "atoms_Å": ["Ga 0.0000 0.0000 0.0000", "P 1.3628 -1.3628 -1.3627"], "static_permittivity_in_r2SCAN_xx_yy_zz": [11.4, 11.4, 11.4], "supercells": {"small": {"atoms": 64, "nearest_image_Å": 10.9}, "main": {"atoms": 216, "nearest_image_Å": 16.4, "matrix": [[-3, -6, -3], [-3, 0, 3], [-3, 0, -3]], "k_point": [0.23, -0.23, -0.25]}, "large": {"atoms": 512, "nearest_image_Å": 21.8}}}, "run_times": ["search of many r²SCAN relaxations, four at a time, in the small cell, 9 runs (64 atoms): 715 to 1,298 s each on 16 vCPUs (AMD EPYC).", "r²SCAN relaxation, in the main cell, 12 runs: 4 to 13 s each on one H100.", "HSE06 band edges, in the primitive cell (2 atoms): 6 s on 32 vCPUs (AMD EPYC).", "r²SCAN band edges, in the primitive cell, 2 runs (2 atoms): 5 to 24 s each on 32 vCPUs (AMD EPYC).", "HSE06 relaxation, in the main cell, 2 runs: 10 to 11 s each on one H100.", "r²SCAN single point, in the main cell on 2×2×2 k-points, 7 runs: 7 s each on one H100.", "r²SCAN single point, in the main cell: 4 s on one H100.", "r²SCAN relaxation, in the large cell, 2 runs: 11 to 14 s each on one H100."]}